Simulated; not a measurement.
{"formula": "SrO", "space_group": "P6_3/mmc", "property": "orbital make-up of the electronic states", "method": {"name": "r²SCAN, with Löwdin's projections of the states", "program": "our DFT code", "known_error": "In our tests on 61 crystals, our DFT code and VASP agreed within 0.05 eV on a centre and 1 point on a share nine times in ten, but another choice of orbitals often changes a share by 10 to 60% of itself, and typically moves a centre by 0.1 eV, or by 0.3 for an early metal's d and 0.7 for a metal's p."}, "notes": ["Our DFT code projects the states on free atoms' orbitals, made orthogonal by Löwdin's method, and our own script averages over energy, so counts and shares are approximate.", "A shell's centre is the mean energy of the middle 80% of its filled states, over all its element's atoms, and its marks are the means around their 10% and 90% points. Its count includes its share of the bonds, so a formally empty shell has one too.", "What a shell has below the lowest energy that is counted, as in the 2s bands of N, O and F, is left out, so its count can be short.", "Energies are from the valence-band top, and states are counted down to −12 eV. A shell may have gaps between its marks, so its centre is a mean and needn't be a level. Weight in a distant band can pull a mark far out, and the centre too.", "The shares of the highest filled and the lowest empty state are means over any states that are degenerate with them. Those within 0.3 eV can differ, since a flatter band nearby can outweigh that state.", "The empty d shell of Sr is projected on for the shares, and not for the counts.", "The d shell of Sr is wide enough to take in part of the neighbours' states, so its weight in the filled states can be too high.", "The remaining notes are on the crystal's structure and ground state.", "The gap in r²SCAN is typically 20 to 30% too narrow, by our tests."], "caution": "Some of these results are doubtful; see the notes after them.", "values": {"filled_shells": {"O 2p": {"electrons_per_atom": 5.4, "centre_eV": -0.76, "lower_mark_eV": -1.3, "upper_mark_eV": -0.3}}, "shares_within_0.3_eV_of_the_valence_band_top_percent": {"O 2p": 92, "Sr 4d": 5, "the rest": 3}, "shares_within_0.3_eV_of_the_conduction_band_bottom_percent": {"Sr 4d": 4, "O 2p": 3, "the rest": 93}, "shares_of_the_highest_filled_state_percent": {"O 2p": 98, "the rest": 2}, "shares_of_the_lowest_empty_state_percent": {"Sr 4d": 4, "the rest": 96}}, "structure": {"cell": {"a": 4.27, "c": 5.145}, "sites": [["Sr", "2c", "1/3", "2/3", 0.25], ["O", "2d", "1/3", "2/3", 0.75]], "relaxed_in": "r²SCAN", "starting_structure": "a calculated one from the Open Quantum Materials Database"}, "ground_state": {"method": "r²SCAN", "program": "our DFT code", "energy_above_hull_meV_per_atom": 86, "magnetic_order": "none"}, "notes_on_the_results": {"notes": ["The rest of the states lies in shells that aren't named, such as most elements' outer s, or in no orbital, as between the atoms. At the conduction-band bottom it is so large that the named shells are a poor description. Most metals' empty p shells aren't projected on, so their neighbours' counts and shares take in part of that weight.", "The remaining notes are on the crystal's structure and ground state.", "The crystal lies 86 meV per atom above another structure of this formula, a measured one (COD 7200689) in space group Fm-3m."]}, "run_times": {"this_property": ["Our DFT code, r²SCAN single point with density of states, 2 runs (4 atoms, 245 k-points, 2,475-point k-mesh for the density of states): 8 s each on 4 vCPUs (AMD EPYC).", "Of these, the runs added for the analysis of the shells (methods run: r²SCAN) used 32 vCPU-seconds.", "Of these, the runs added for the analysis of the band edges (methods run: r²SCAN) used 32 vCPU-seconds.", "A calculation may also rest on runs that weren't added for it."]}}